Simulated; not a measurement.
{"formula": "CsSm(CO3)2", "space_group": "C2/c", "property": "point defect", "of": {"defect": "V on Sm's site"}, "method": {"name": "r²SCAN supercell at one k-point, searched from several starting structures in PBEsol, corrected for its size, and set against HSE06's band edges", "program": "VASP 6.6.1, with our DFT code for the band edges and the permittivity, and pydefect 0.10.1 for the correction", "known_error": "Twenty-nine levels of Ti to Cu, nearly all in tetrahedral semiconductors, were 0.2 eV from measured ones on average, but both in gaps of over 3.5 eV were 0.8 too high; formation energies were 0.5 eV off for Schottky and Frenkel pairs, nearly all in halides, and a like calculation of neutral oxygen vacancies was 0.8 eV off."}, "notes": ["Charges from +2 to −2 were calculated, in a supercell of 80 atoms whose images lie 9.5 Å apart. There, at one mean-value k-point, away from Γ, VASP relaxed 28 defect structures with PBEsol, and then, with r²SCAN, the best at each charge that the defect held. A relaxation stops, often at its first step in the second functional, once it is predicted to gain under 4 meV more in the first or 8 meV in the second, and that gain is counted. One that runs out of steps may have up to 50 meV left. The size correction (after Kumagai and Oba) uses a static permittivity of 7.7 to 8.0 by axis.", "Only the nearest neighbours are listed, so longer bonds may be left out.", "The remaining notes are on the crystal's structure and ground state.", "Sm is calculated as trivalent, with its 4f electrons held in the core, so their moment and levels are left out. Its PAW file is pslibrary's, regenerated with an added f projector that was set by agreement with VASP.", "Sm's empty 4f level may really lie below the conduction band, and narrow the gap.", "The gap in r²SCAN is usually too narrow, unless a real 4f level lies inside it."], "caution": "Some of these results are doubtful; see the notes after them.", "values": {"stable_charges": null, "transition_levels": null, "formation_energy_with_fermi_level_at_valence_band_top_eV": null, "formation_energy_with_fermi_level_in_mid_gap_eV": null}, "structure": {"cell": {"a": 9.132, "b": 9.396, "c": 7.411, "beta": 111.13}, "sites": [["Cs", "4e", 0, 0.1, 0.25], ["Sm", "4e", 0, 0.5951, 0.25], ["C", "8f", 0.2207, 0.3739, 0.2401], ["O", "8f", 0.0855, 0.3811, 0.0971], ["O", "8f", 0.1779, 0.2202, 0.753], ["O", "8f", 0.2438, 0.4671, 0.3742]], "relaxed_in": "r²SCAN", "starting_structure": "a calculated one from the Alexandria database"}, "ground_state": {"method": "r²SCAN", "program": "our DFT code", "energy_above_hull_meV_per_atom": 13, "magnetic_order_without_4f_moments": "none"}, "notes_on_the_results": {"notes": ["The band edges are HSE06's, by our DFT code, 6.0 eV apart. Aligned by the mean electrostatic potential, HSE06's valence-band top lies 0.86 eV below r²SCAN's, and its conduction-band bottom 0.42 eV above r²SCAN's, whose gap is 4.76 eV with the supercell's settings. The 4f electrons of Sm are held in the core, so any band edge, level or trapping that they would bring is left out. Unless it is said below, a deep level stays put while those edges move, so its depth changes by that edge's shift.", "The defect's levels aren't settled, since at a charge of +2, +1 and 0 a run didn't finish or didn't settle.", "The study goes on without counting those runs of the defect, so none of the numbers below is settled. That leaves no calculated state at a charge of +2, though one there may be stable. It may lie far lower, so any formation energy below may be far too high, and any charge beyond those that were calculated is a guess. As the Fermi level rises through the gap, the defect's charge goes from +1 to 0, then −1. (+1/0) lies 1.82 eV above the valence-band top and 4.23 eV below the conduction-band bottom. (0/−1) lies 3.15 eV above the valence-band top and 2.89 eV below the conduction-band bottom.", "At a charge of +1, with one unpaired electron and 84% of the atoms' spin on one V, it has 7 O at 1.90 to 2.30 Å, where Sm had 8 O at 2.37 to 2.56 Å (of which 1 O is now 3.29 Å away), and lies 0.4 Å off the site, and 2 O atoms have moved 0.9 Å towards the defect's site. At a charge of 0, with two unpaired electrons and 94% of the atoms' spin on one V, it has 7 O at 2.05 to 2.36 Å, where Sm had 8 O at 2.37 to 2.56 Å (of which 1 O is now 3.32 Å away). At a charge of −1, with three unpaired electrons and 96% of the atoms' spin on one V, it has 6 O at 2.14 to 2.21 Å, where Sm had 8 O at 2.37 to 2.56 Å (of which 2 O are now 3.44 Å away), and lies 0.3 Å off the site.", "Formation energy, not settled: 1.42 eV with the Fermi level in mid-gap (−0.39 eV at the valence-band top and −1.47 eV at the conduction-band bottom), under the conditions of growth that favour the defect most, with chemical potentials, counted from the elements at 0 K, of −3.85 eV for V and −7.73 eV for Sm, in equilibrium with solid CsV(CO₃)₂ (structure by analogy). Where the energy is below zero, the defect would form until it had moved the Fermi level.", "At a charge of −1 the defect can capture a hole from the valence-band top, which frees 3.15 eV. Its luminescence isn't settled, since its levels aren't, so these numbers are only for information. The atoms then move, by 7.9 amu^½ Å in mass-weighted distance, and give 0.74 eV to phonons, so the emission peaks at 2.41 eV. Of that relaxation, 0.41 eV is the correction for the cell's size, mostly for the ions' polarisation beyond it. The motion and its forces are only those within the cell. By the forces that set off that motion, the phonons' mean energy is 139 meV, and so the Huang–Rhys factor is 5.3. That makes the band 0.76 eV wide at half its height in the cold, and 0.76 eV at 300 K. The two states' parabolas cross 2.0 eV up, which is the classical barrier to capture without light. Any error in HSE06's gap passes into these energies.", "At a charge of +2, +1 and 0 at least one starting structure didn't settle, or rearranged the whole cell, and is left out. Where V has a partly filled d or f shell, its levels are less sure, since r²SCAN misplaces such a shell.", "The remaining notes are on the crystal's structure and ground state.", "The crystal lies 13 meV per atom above another structure of this formula, one built by analogy with a form of CsPrC₂O₆, in space group P-1."]}, "run_times": {"this_property": ["Our DFT code, r²SCAN single point (20 atoms, 36 k-points): 16 s on 4 vCPUs (Intel Xeon).", "Our DFT code, HSE06 single point with band energies (20 atoms, 18 k-points, bands at 1 k-point): 37 s on 16 vCPUs (AMD EPYC).", "Our DFT code, r²SCAN single point with band energies (20 atoms, 63 k-points, bands at 4 k-points): 33 s on 4 vCPUs (Intel Xeon).", "Our DFT code, r²SCAN DFPT Γ-point phonons, permittivity and Born charges with their ground state (20 atoms, 36 k-points): 3.6 min on 16 vCPUs (AMD EPYC).", "pydefect, finite-size charge corrections, 19 runs: 2 to 3 s each on 4 vCPUs, summing to 42 s.", "Its runs, timed or not, include those on the perfect crystal, and any on an element, but not those behind its hull of competing phases."]}}